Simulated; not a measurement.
{"subject": "A step of wet etching: the Si–O bond of Si(OH)₂F–OSiH₃, attacked in water by F⁻, with no further water molecules", "context": "The cluster is a free molecule that stands for one site of SiO₂, with no lattice to hold it. The etchant is met in ammonium fluoride and buffered HF. Clusters and etchants are crossed systematically, so this needn't be a workable etch, and one step's rate isn't a film's etch rate.", "cluster_smiles": "O[Si:1](O)(F)[O:2][SiH3]", "etchant_smiles": "[F-:3]", "numbered_atoms": "1 is the centre, 2 leaves it, and 3 or an atom like it attacks. Protons on N, O, S and halogens are free to move, so the names are of the starting forms.", "total_charge": -1, "method": {"search": "A learned potential (OrbMol-v2), with a correction for the solvent that we fitted to DFT, searched at random for the complexes, intermediates and saddles, with protons passing directly or by way of the other molecules. It kept only paths on which the named etchant breaks the named bond, though a water may bind the centre too, and which leave the cluster's other bonds whole. So an attack by another of the molecules, on another bond or on a capping group may be faster. Most of that search ran on a quicker network that we taught to copy the potential, which then refined the lowest. All structures are closed shells, so no path by way of radicals, or of the solid's own electrons and holes, was searched.", "structures_and_vibrations": "B3LYP-D4 in PySCF, in a C-PCM continuum of water with SMD's radii (but at least 2 Å for metals), then converged the lowest candidates, followed each saddle downhill to both its ends by relaxations in short steps, and gave the vibrations, by differences of its forces. Its basis is def2-SVP on H to F, and def2-TZVP on heavier atoms without the main groups' f functions, with diffuse functions on N, chalcogens and halogens. Every structure, vibration and energy here is from DFT or beyond. ", "energies": "Final energies are single points by PySCF, in the def2-TZVPD basis with density fitting, in SMD's continuum of water at 25 °C, with SMD18's radii for Br and I and at least 2 Å for each metal. Elements past Kr have def2's scalar-relativistic core potentials, and there is no other relativity, no spin–orbit coupling and no counterpoise correction. The second continuum is C-PCM, with 1.2 times the van der Waals radii (1.32 Å for H, and at least 2.4 Å for metals) and no surface tensions. The values in a vacuum are on the same structures. There most ions with two or more negative charges don't bind their last electrons, which only the basis holds in. CCSD(T) is a composite estimate of its basis limit in a vacuum, with ωB97M-V's solvation energy added: Hartree–Fock in quadruple zeta, MP2's correlation extrapolated from triple and quadruple zeta (both by PySCF), and Psi4's DLPNO-CCSD(T) less its local MP2 in triple zeta, with its normal cut-offs, but for a tight one on pairs and looser ones on triples. The bases are jun-cc-pV(n+d)Z for H, B to F and Al to Cl, cc-pwCVnZ for the d block, and aug-cc-pwCVnZ less its highest diffuse shell for the heavier p block, with core potentials from Cu on. The d block's outer cores and the heavier p block's d shells are correlated, and other cores are frozen. On 14 small reactions of ours, the local approximation was 0.014 eV (0.6% of their mean size) from canonical CCSD(T) on average, and at most 0.04 eV (3%), and bound every complex a little too weakly.", "charges_and_bond_orders": "Charges, Wiberg's bond orders (both in intrinsic atomic orbitals) and frontier levels are ωB97M-V's in SMD. Atoms are numbered by their lines in that point's own structure, and angles are in degrees.", "free_energies": "A free energy adds to each method's energy the zero-point and thermal terms of a rigid rotor and harmonic oscillator, with Grimme's free-rotor entropy for soft modes, at 1 mol/L. Each state is the lowest arrangement that was found for it, with no symmetry number or entropy of conformers, so values are for one bond. Changes of conformer and of hydrogen bonds, the moves of protons away from an intermediate's centre or within the reactants' and products' complexes, and a metal's uptake of water are all taken to be fast.", "barriers_and_rates": "The barrier is the largest rise in free energy along the path, from the separate reactants, their complex, or any intermediate that is reached before that rise's top. B3LYP-D4, with estimated thermal terms, judges which minima off the path are so reached. But where such a minimum seemed deep enough to raise the barrier, and its way in lay within about 30 kJ/mol of that top, ωB97M-V at 25 °C settles it for all methods. Every method's barrier is along the path that is lowest by ωB97M-V, which needn't be its own lowest. Rates are Eyring's, with no tunnelling or recrossing. The continuum is that of pure water at 25 °C at every temperature, which is a rough stand-in for a hot or concentrated bath, and its own entropy is counted in the energy. Bringing molecules together costs a gas's entropy here, so a barrier from the separate reactants probably grows too fast with temperature, by roughly 15 kJ/mol in 100 K, and these rates give no reliable activation energy."}, "known_errors": "These calculations missed their check against measurements, in every method. On 31 measured rates of molecules in water, ωB97M-V's barriers are 13 kJ/mol (17%) off on average, which is over a hundredfold in rate. It orders 49 of 53 clearly different pairs of molecules' rates rightly, but its differences are about as far off as the measured ones are large. Against 19 etch rates of Si, Ge and their compounds, each taken as one site's barrier, it's 27 kJ/mol (30%) off, and orders only 16 of 21 clear pairs rightly, so it doesn't predict selectivities. Its 22 activation energies are 30 kJ/mol (51%) too low on average. No molecule tested an oxidation, fluoride's attack on Si, or any bond of Si or Ge but Si–O, and nothing tested HfO₂, ZrO₂, a low-k film or any III–V compound but AlN. For Si–O bonds, ωB97M-V's barriers are 13 kJ/mol (19%) too high on average for four methylsiloxanes with H₃O⁺ and OH⁻, but 30 (30%) too low against six etch rates of silica. The continuum alone hydrates a small ion too weakly, so with few waters the separate reactants lie too high, by tens of kJ/mol where there are none, and the levels above them are too low. The barrier can still be much higher, with so little water to carry a proton or hydrate the group that leaves. In our own tests, three new searches in place of the one, with an earlier and less thorough way of following them up, moved 102 barriers by 4 kJ/mol (6%) on average, 13 of them by over 10, and by at most 26. Converging and vibrating the structures again in a triple-zeta basis on every atom moved 21 smaller cases' barriers by 1.2 kJ/mol (1.4%) on average, and by at most 4. The forces leave out the grid's response. Adding it, on a finer grid, moved 34 structures' free energies by 0.3 kJ/mol on average (0.4% of a typical barrier), and by at most 3.", "separate_reactants": {"about": "The zero of every level is the cluster alone at 1 mol/L, and the etchant together with its waters at 1 mol/L, each in the continuum.", "cluster": {"centre": "Si2", "centre's_charge": 2.03, "centre's_neighbours": [{"atoms": "Si2–O5", "group": "O(Si), which leaves", "length_ang": 1.601, "bond_order": 0.75, "charge": -1.02, "hydrogen_bonds_accepted": 0}, {"atoms": "Si2–O1", "group": "OH", "length_ang": 1.622, "bond_order": 0.77, "charge": -0.91, "hydrogen_bonds_accepted": 0, "angle_from_the_leaving_atom": 113}, {"atoms": "Si2–O3", "group": "OH", "length_ang": 1.62, "bond_order": 0.77, "charge": -0.91, "hydrogen_bonds_accepted": 0, "angle_from_the_leaving_atom": 109}, {"atoms": "Si2–F4", "group": "F", "length_ang": 1.611, "bond_order": 0.62, "charge": -0.59, "hydrogen_bonds_accepted": 0, "angle_from_the_leaving_atom": 107}], "highest_filled_eV": -11.373, "lowest_empty_eV": 0.613, "imaginary_modes_counted_as_real_per_cm": ["38i"]}, "etchant_with_its_waters": {"molecules": "F⁻", "highest_filled_eV": -10.196}}, "mechanism": "associative: the centre takes a new group, and the bond breaks afterwards", "lowest_path_found": [{"point": "the reactants' complex", "molecules": "Si₂H₄O₃F⁻ + HF", "free_energy_at_25_C_kJ_per_mol": {"ωB97M-V": -49.4, "PBE0-D3(BJ)": -56.1, "r²SCAN-D4": -62.3, "LC-ωPBE-D3(BJ)": -47.5, "CCSD(T)": -50.8, "ωB97M-V in C-PCM": -49.2}, "energy_without_thermal_terms_by_ωB97M-V_kJ_per_mol": -67.9, "centre": "Si2", "centre's_charge": 1.97, "centre's_neighbours": [{"atoms": "Si2–O5", "group": "O(Si), which leaves", "length_ang": 1.631, "bond_order": 0.7, "charge": -1.03, "hydrogen_bonds_accepted": 0}, {"atoms": "Si2–O1", "group": "OH", "length_ang": 1.578, "bond_order": 0.94, "charge": -1.05, "hydrogen_bonds_accepted": 0, "angle_from_the_leaving_atom": 113}, {"atoms": "Si2–O3", "group": "OH", "length_ang": 1.641, "bond_order": 0.73, "charge": -0.93, "hydrogen_bonds_accepted": 0, "angle_from_the_leaving_atom": 110}, {"atoms": "Si2–F4", "group": "F", "length_ang": 1.627, "bond_order": 0.59, "charge": -0.6, "hydrogen_bonds_accepted": 0, "angle_from_the_leaving_atom": 104}]}, {"point": "saddle 1", "what": "Between the two ends of its descents, Si2–F7 forms.", "unstable_mode_per_cm": "78i", "that_mode_mostly_changes": ["Si2–F7"], "free_energy_at_25_C_kJ_per_mol": {"ωB97M-V": -31.9, "PBE0-D3(BJ)": -29.4, "r²SCAN-D4": -39.9, "LC-ωPBE-D3(BJ)": -24.2, "CCSD(T)": -30.9, "ωB97M-V in C-PCM": -31.6}, "energy_without_thermal_terms_by_ωB97M-V_kJ_per_mol": -66.2, "centre": "Si2", "centre's_charge": 2.0, "centre's_neighbours": [{"atoms": "Si2–O5", "group": "O(Si), which leaves", "length_ang": 1.623, "bond_order": 0.72, "charge": -1.02, "hydrogen_bonds_accepted": 0}, {"atoms": "Si2–O1", "group": "OH", "length_ang": 1.634, "bond_order": 0.75, "charge": -0.94, "hydrogen_bonds_accepted": 0, "angle_from_the_leaving_atom": 113}, {"atoms": "Si2–O3", "group": "OH", "length_ang": 1.634, "bond_order": 0.75, "charge": -0.94, "hydrogen_bonds_accepted": 0, "angle_from_the_leaving_atom": 113}, {"atoms": "Si2–F4", "group": "F", "length_ang": 1.611, "bond_order": 0.61, "charge": -0.59, "hydrogen_bonds_accepted": 0, "angle_from_the_leaving_atom": 104}, {"atoms": "Si2–F7", "group": "F", "length_ang": 2.607, "bond_order": 0.08, "charge": -0.81, "hydrogen_bonds_accepted": 2, "angle_from_the_leaving_atom": 86}]}, {"point": "intermediate 1", "what": "an adduct", "molecules": "Si₂H₅O₃F₂⁻", "free_energy_at_25_C_kJ_per_mol": {"ωB97M-V": -80.5, "PBE0-D3(BJ)": -75.5, "r²SCAN-D4": -87.3, "LC-ωPBE-D3(BJ)": -72.1, "CCSD(T)": -82.3, "ωB97M-V in C-PCM": -75.8}, "energy_without_thermal_terms_by_ωB97M-V_kJ_per_mol": -119.7, "centre": "Si2", "centre's_charge": 1.95, "centre's_neighbours": [{"atoms": "Si2–O5", "group": "O(Si), which leaves", "length_ang": 1.674, "bond_order": 0.65, "charge": -1.03, "hydrogen_bonds_accepted": 0}, {"atoms": "Si2–O1", "group": "OH", "length_ang": 1.678, "bond_order": 0.7, "charge": -0.93, "hydrogen_bonds_accepted": 0, "angle_from_the_leaving_atom": 119}, {"atoms": "Si2–O3", "group": "OH", "length_ang": 1.678, "bond_order": 0.7, "charge": -0.93, "hydrogen_bonds_accepted": 0, "angle_from_the_leaving_atom": 119}, {"atoms": "Si2–F4", "group": "F", "length_ang": 1.698, "bond_order": 0.49, "charge": -0.66, "hydrogen_bonds_accepted": 0, "angle_from_the_leaving_atom": 91}, {"atoms": "Si2–F7", "group": "F", "length_ang": 1.761, "bond_order": 0.45, "charge": -0.66, "hydrogen_bonds_accepted": 0, "angle_from_the_leaving_atom": 90}]}, {"point": "saddle 2", "what": "Between the two ends of its descents, Si2–O5 breaks.", "unstable_mode_per_cm": "136i", "that_mode_mostly_changes": ["Si2–O5"], "free_energy_at_25_C_kJ_per_mol": {"ωB97M-V": -10.1, "PBE0-D3(BJ)": -10.3, "r²SCAN-D4": -23.1, "LC-ωPBE-D3(BJ)": 2.7, "CCSD(T)": -14.0, "ωB97M-V in C-PCM": -8.1}, "energy_without_thermal_terms_by_ωB97M-V_kJ_per_mol": -42.6, "centre": "Si2", "centre's_charge": 2.04, "centre's_neighbours": [{"atoms": "Si2–O5", "group": "O(Si), which leaves", "length_ang": 2.568, "bond_order": 0.11, "charge": -1.13, "hydrogen_bonds_accepted": 1}, {"atoms": "Si2–O1", "group": "OH", "length_ang": 1.624, "bond_order": 0.77, "charge": -0.93, "hydrogen_bonds_accepted": 0, "angle_from_the_leaving_atom": 73}, {"atoms": "Si2–O3", "group": "OH", "length_ang": 1.624, "bond_order": 0.78, "charge": -0.94, "hydrogen_bonds_accepted": 0, "angle_from_the_leaving_atom": 72}, {"atoms": "Si2–F4", "group": "F", "length_ang": 1.61, "bond_order": 0.61, "charge": -0.59, "hydrogen_bonds_accepted": 0, "angle_from_the_leaving_atom": 171}, {"atoms": "Si2–F7", "group": "F", "length_ang": 1.608, "bond_order": 0.62, "charge": -0.58, "hydrogen_bonds_accepted": 0, "angle_from_the_leaving_atom": 87}]}, {"point": "the products' complex", "molecules": "SiHO₂F₂⁻ + SiH₄O", "free_energy_at_25_C_kJ_per_mol": {"ωB97M-V": -42.7, "PBE0-D3(BJ)": -46.3, "r²SCAN-D4": -55.1, "LC-ωPBE-D3(BJ)": -34.3, "CCSD(T)": -47.5, "ωB97M-V in C-PCM": -36.0}, "energy_without_thermal_terms_by_ωB97M-V_kJ_per_mol": -68.1, "centre": "Si2", "centre's_charge": 1.99, "centre's_neighbours": [{"atoms": "Si2–O5", "group": "OH(Si), which leaves", "length_ang": 3.643, "bond_order": 0, "charge": -0.97, "hydrogen_bonds_accepted": 0}, {"atoms": "Si2–O1", "group": "O", "length_ang": 1.557, "bond_order": 1.07, "charge": -1.13, "hydrogen_bonds_accepted": 1}, {"atoms": "Si2–O3", "group": "OH", "length_ang": 1.639, "bond_order": 0.72, "charge": -0.93, "hydrogen_bonds_accepted": 0}, {"atoms": "Si2–F4", "group": "F", "length_ang": 1.625, "bond_order": 0.59, "charge": -0.6, "hydrogen_bonds_accepted": 0}, {"atoms": "Si2–F7", "group": "F", "length_ang": 1.625, "bond_order": 0.59, "charge": -0.6, "hydrogen_bonds_accepted": 0}], "imaginary_modes_counted_as_real_per_cm": ["20i"]}], "barrier": {"at_25_C_kJ_per_mol": {"ωB97M-V": 70.4, "PBE0-D3(BJ)": 65.2, "r²SCAN-D4": 64.2, "LC-ωPBE-D3(BJ)": 74.8, "CCSD(T)": 68.3, "ωB97M-V in C-PCM": 67.7}, "range_over_the_methods_kJ_per_mol": 10.6, "that_range_as_percent_of_ωB97M-V's_barrier": 15, "by_ωB97M-V_it_runs": "from intermediate 1 to saddle 2", "its_parts_by_ωB97M-V_kJ_per_mol": {"energy_in_a_vacuum": 28.9, "the_continuum": 48.2, "zero_point_energy": -5.3, "thermal_enthalpy": -0.3, "minus_T_times_entropy": -1.0}, "the_same_rise_by_the_structures'_B3LYP-D4_kJ_per_mol": 68.5}, "rates": [{"celsius": 25, "barrier_by_ωB97M-V_kJ_per_mol": 70.4, "log10_of_the_rate_per_second_with_1_mol_per_L_of_etchant": {"ωB97M-V": 0.5, "PBE0-D3(BJ)": 1.4, "r²SCAN-D4": 1.5, "LC-ωPBE-D3(BJ)": -0.3, "CCSD(T)": 0.8, "ωB97M-V in C-PCM": 0.9}, "log10_of_the_dilute_rate_constant_from_the_separate_reactants_by_ωB97M-V_L_per_mol_s": "so high that the reactants' meeting would limit it"}, {"celsius": 80, "barrier_by_ωB97M-V_kJ_per_mol": 70.4, "log10_of_the_rate_per_second_with_1_mol_per_L_of_etchant": {"ωB97M-V": 2.5, "PBE0-D3(BJ)": 3.2, "r²SCAN-D4": 3.4, "LC-ωPBE-D3(BJ)": 1.8, "CCSD(T)": 2.8, "ωB97M-V in C-PCM": 2.9}}], "net_reaction": {"about": "That bond's reaction with the neutral reagent, between separate molecules in the continuum with no explicit water, each at 1 mol/L but for water, which is pure. Against eight measured equilibria, ωB97M-V's net reactions are 28 kJ/mol (109%) too favourable for the four in which HF replaces a borate's OH, and 6 (47%) off on average for the rest. Against the NBS tables (Wagman et al., J. Phys. Chem. Ref. Data 11, Suppl. 2, 1982), ωB97M-V in SMD hydrates a lone HF 14 kJ/mol (43%) too weakly, and a water 4 kJ/mol (16%) too strongly, which by itself makes the side with HF too high.", "smiles": "F + O[Si](O)(F)O[SiH3] >> O[SiH3] + O[Si](O)(F)F", "free_energy_at_25_C_kJ_per_mol": {"ωB97M-V": -25.3, "PBE0-D3(BJ)": -23.9, "r²SCAN-D4": -28.9, "LC-ωPBE-D3(BJ)": -22.0, "CCSD(T)": -24.2, "ωB97M-V in C-PCM": -21.9}, "energy_without_thermal_terms_by_ωB97M-V_kJ_per_mol": -19.7}, "starts_in_the_search": 15000, "series": ["Si–OSiH₃, with OH or F on the centre, in which what changes is the number of F groups on the centre", "Si(OH)₂F–OSiH₃ with each etchant"], "structures_ang": {"the separate cluster": ["O -0.941 -0.602 2.108", "Si -0.196 0.343 1.020", "O 1.367 0.497 1.417", "F -0.907 1.789 1.046", "O -0.298 -0.211 -0.478", "Si 0.208 -0.415 -2.037", "H -1.900 -0.738 2.070", "H 1.624 0.772 2.311", "H -0.472 0.583 -2.893", "H -0.159 -1.785 -2.459", "H 1.676 -0.231 -2.105"], "the reactants' complex": ["O -0.762 -0.117 1.402", "Si -0.270 0.806 0.222", "O -1.530 1.477 -0.588", "F 0.623 2.054 0.761", "O 0.723 0.045 -0.824", "Si 1.491 -1.381 -1.126", "F -2.461 0.319 2.957", "H -1.640 0.124 2.196", "H -1.344 2.078 -1.325", "H 2.479 -1.664 -0.057", "H 2.185 -1.251 -2.427", "H 0.507 -2.489 -1.191"], "saddle 1": ["O 0.312 -1.015 -1.885", "Si 0.160 0.469 -1.218", "O -1.345 1.104 -1.271", "F 1.035 1.427 -2.172", "O 0.863 0.598 0.239", "Si 0.693 0.038 1.787", "F -1.508 -1.170 -0.065", "H -0.331 -1.572 -1.382", "H -1.903 0.437 -0.801", "H -0.614 0.436 2.356", "H 0.863 -1.431 1.840", "H 1.776 0.679 2.572"], "intermediate 1": ["O -1.113 1.115 -1.704", "Si -0.275 1.009 -0.254", "O -0.693 1.921 1.091", "F 0.742 2.267 -0.770", "O 1.022 -0.043 -0.149", "Si 1.155 -1.618 0.299", "F -1.364 -0.268 0.278", "H -1.843 0.483 -1.761", "H -1.325 1.470 1.668", "H 0.373 -2.519 -0.585", "H 0.733 -1.835 1.706", "H 2.590 -1.981 0.181"], "saddle 2": ["O 0.580 1.470 -1.439", "Si 0.103 1.702 0.096", "O -1.451 1.490 0.516", "F 0.359 3.273 0.341", "O -0.568 -0.691 -0.552", "Si 0.105 -1.982 0.125", "F 1.115 1.036 1.153", "H 0.332 0.533 -1.632", "H -1.631 0.546 0.272", "H -0.419 -3.275 -0.424", "H 1.592 -2.043 -0.062", "H -0.116 -2.060 1.607"], "the products' complex": ["O 1.803 0.054 -0.126", "Si 1.191 1.279 -0.867", "O -0.341 1.033 -1.395", "F 1.162 2.645 0.013", "O 0.362 -1.818 0.864", "Si -1.214 -1.480 1.175", "F 2.058 1.774 -2.148", "H 0.937 -1.075 0.458", "H -0.813 1.758 -1.833", "H -1.714 -2.502 2.129", "H -2.057 -1.536 -0.050", "H -1.374 -0.130 1.779"]}, "run_times": ["search by a learned potential (OrbMol-v2) plus a model of solvation, 2 runs (11 to 12 atoms): 97 to 775 s each on 16 vCPUs (AMD EPYC, Intel Xeon).", "convergence of saddles, with the descents to their ends, by B3LYP-D4 in C-PCM water, in PySCF, 2 runs (12 atoms): 202 to 203 s each on 4 vCPUs (AMD EPYC).", "relaxation of the lowest candidates by B3LYP-D4 in C-PCM water, in PySCF, 8 runs (1 to 12 atoms): 10 to 236 s each on 4 vCPUs (AMD EPYC).", "vibrations by B3LYP-D4 in C-PCM water, in PySCF, 9 runs (2 to 12 atoms): 7 to 325 s each on 4 vCPUs (AMD EPYC).", "search by a learned potential (OrbMol-v2) plus a model of solvation, 3 runs (2 to 7 atoms): 11 to 118 s each on 4 vCPUs (AMD EPYC).", "def2-TZVPD single points in PySCF, in four functionals in SMD water, and in ωB97M-V also in C-PCM and a vacuum, 10 runs (1 to 12 atoms): 8 to 219 s each on 4 vCPUs (AMD EPYC, Intel Xeon)."]}